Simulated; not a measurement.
{"formula": "Tl3GdI6", "space_group": "C2", "property": "orbital make-up of the electronic states", "method": {"name": "r²SCAN+rVV10, with Löwdin's projections of the states", "program": "our DFT code", "known_error": "In our tests on 61 crystals, our DFT code and VASP agreed within 0.05 eV on a centre and 1 point on a share nine times in ten, but another choice of orbitals often changes a share by 10 to 60% of itself, and typically moves a centre by 0.1 eV, or by 0.3 for an early metal's d and 0.7 for a metal's p."}, "notes": ["Our DFT code projects the states on free atoms' orbitals, made orthogonal by Löwdin's method, and our own script averages over energy, so counts and shares are approximate.", "A shell's centre is the mean energy of the middle 80% of its filled states, over all its element's atoms, and its marks are the means around their 10% and 90% points. Its count includes its share of the bonds, so a formally empty shell has one too.", "r²SCAN puts Gd's filled 4f states about 3 eV too high, and its empty ones too low.", "Energies are from the valence-band top, and states are counted down to −12 eV, or −17 for Tl 6s, Tl 6p, Gd 5d and I 5p. A shell may have gaps between its marks, so its centre is a mean and needn't be a level. Weight in a distant band can pull a mark far out, and the centre too.", "The shares of the highest filled and the lowest empty state are means over any states that are degenerate with them. Those within 0.3 eV can differ, since a flatter band nearby can outweigh that state.", "The rest of the states lies in shells that aren't named, such as most elements' outer s, or in no orbital, as between the atoms. Most metals' empty p shells aren't projected on, so their neighbours' counts and shares take in part of that weight.", "The d shell of Gd is wide enough to take in part of the neighbours' states, so its weight in the filled states can be too high.", "These states are calculated without spin–orbit coupling, which would split Gd 4f, I 5p and Tl 6p.", "The remaining notes are on the crystal's structure and ground state.", "Without spin–orbit coupling, the gap in r²SCAN+rVV10 of a halide of Tl or Pb is typically about 10% too narrow.", "With spin–orbit coupling a gap in r²SCAN+rVV10 is usually too narrow, so it needn't be nearer the real one than the gap without.", "r²SCAN+rVV10 can choose the wrong magnetic order, or give one to a crystal that really has none."], "caution": "The crystal's structure or ground state is in some doubt; see the notes after the results.", "values": {"filled_shells": {"Tl 6s": {"electrons_per_atom": 2.0, "centre_eV": -4.04, "lower_mark_eV": -5.2, "upper_mark_eV": -0.5}, "Tl 6p": {"electrons_per_atom": 1.0, "centre_eV": null, "lower_mark_eV": null, "upper_mark_eV": -1.2}, "Gd 5d": {"electrons_per_atom": 1.8, "centre_eV": null, "lower_mark_eV": null, "upper_mark_eV": -0.9}, "Gd 4f": {"electrons_per_atom": 7.1, "centre_eV": -4.99, "lower_mark_eV": -5.0, "upper_mark_eV": -4.9}, "I 5p": {"electrons_per_atom": 5.3, "centre_eV": -1.68, "lower_mark_eV": -3.1, "upper_mark_eV": -0.7}}, "shares_within_0.3_eV_of_the_valence_band_top_percent": {"I 5p": 71, "Tl 6s": 23, "Gd 5d": 3, "Tl 6p": 1, "Gd 4f": 1, "the rest": 1}, "shares_within_0.3_eV_of_the_conduction_band_bottom_percent": {"Gd 4f": 98, "I 5p": 1, "the rest": 1}, "shares_of_the_highest_filled_state_percent": {"I 5p": 75, "Tl 6s": 22, "Gd 5d": 1, "the rest": 1}, "shares_of_the_lowest_empty_state_percent": {"Gd 4f": 98, "Tl 6p": 1, "the rest": 1}, "other_spins_edge_below_the_valence_band_top_eV": 0.05, "other_spins_edge_above_the_conduction_band_bottom_eV": 0.78, "top_and_bottom_have_opposite_spins": true}, "structure": {"cell": {"a": 8.316, "b": 14.651, "c": 7.92, "beta": 112.74}, "sites": [["Tl", "2a", 0, 0, 0], ["Tl", "2a", 0, 0.341, 0], ["Tl", "2b", 0, 0.8455, 0.5], ["Gd", "2a", 0, 0.669, 0], ["I", "4c", 0.2166, 0.6677, 0.7619], ["I", "4c", 0.2446, 0.8148, 0.2469], ["I", "4c", 0.2369, 0.5244, 0.2523]], "relaxed_in": "r²SCAN+rVV10", "starting_structure": "a calculated one, made by putting other elements into a structure from the Materials Project or the Crystallography Open Database and relaxing it with the learned potential PET-OMat"}, "ground_state": {"method": "r²SCAN+rVV10", "program": "our DFT code", "energy_above_hull_meV_per_atom": 27, "magnetic_order": "ferromagnetic", "kind_of_order_is_decided_in_this_method": false}, "notes_on_the_results": {"notes": ["Part of Tl 6p lies far down, among the s bands, which pull its lower mark down to −11.9 eV, and can pull its centre too, which comes out at −3.62 eV, so neither is given as a value.", "Part of Gd 5d lies far down, among the s bands, which pull its lower mark down to −10.6 eV, and can pull its centre too, which comes out at −2.78 eV, so neither is given as a value.", "The remaining notes are on the crystal's structure and ground state.", "The magnetic order is undecided, since the lowest states are too close to rank with confidence. The spins lie 7.9 Å or more apart and hardly couple, so they would be paramagnetic at all but the lowest temperatures."]}, "run_times": {"this_property": ["Our DFT code, r²SCAN+rVV10 single point with density of states (10 atoms, 4×4×4 k-mesh, 8×8×8 k-mesh for the density of states, spin-polarised): 3.8 min on 16 vCPUs (Intel Xeon)."]}}